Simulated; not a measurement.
{"film": "amorphous Hf₂Si₂O₅N₂", "guest": "Ru", "method": "Plane-wave PAW DFT in our DFT code, at Γ, in fixed periodic cells with one added atom of the guest. Many starts were proposed by a learned potential, and r²SCAN found every structure here, with a cutoff of 330 eV, coarse grids and a held total spin. Energies are single points at those structures, with a free spin and the program's search for lower electronic states, in r²SCAN, r²SCAN+rVV10 and PBEsol at 570 eV, and in HSE06 and DD-PBE0 at 510 eV. (The cutoffs are smooth, and the program's warnings quote their upper ends, 10% higher.) Another method may prefer another site, spin or path than r²SCAN's. DD-PBE0 is PBE0 with 1/ε∞ of exact exchange, here 0.27. A full shell with a wide gap was tested for a magnetic state only in r²SCAN. There is no spin–orbit coupling, and no thermal or zero-point term. A cell's highest filled and lowest empty Kohn–Sham levels are given where they lie at the guest, shifted for its images, which can put them outside the gap.", "cells": "The film is modelled by 6 periodic cells, with no surface, which were chosen from 12 for a low energy, a wide gap and few dangling bonds. First the learned potential PET-MAD-S 1.6 quenched them from the melt at a median rate of about 70 K/ps, with springs to keep hot anions from pairing. r²SCAN, in an earlier build of our DFT code, then aged each by keeping whichever of over 100 local disturbances lowered it, and r²SCAN+rVV10 relaxed it to zero stress. This record uses 2 of them.", "check_against_measurements": "We found no measured energy of solution or charge level to check these against. Ten ions' bonds in silica, two silicate glasses and As₂Se₃ were a mean of 3.7% from those in X-ray absorption, and mostly too long, which missed our mark of 3%. The measured ions have compensating charges nearby, which these lack, and six are in a glass of another composition.", "known_errors": "Cells scatter by a median 0.14 eV, and in 10 trials another seed's first search moved the stablest energy by a mean of 0.15 eV (each about 6% of a typical one), and at worst by 0.65 eV. In cells four times as large, 9 energies at charge +1 moved by a mean of 0.02 eV (about 1%), 16 at +2 by 0.10 eV (2%), and 10 at higher charges by 0.25 eV (5%), and at worst by 0.53 eV. About a tenth of charged sites have a potential that is centred away from the guest, and can be further off. VASP's r²SCAN, at the same structures, differed from 21 energies of solution by a mean of 0.04 eV (1.5%). A search twice as hard found a site over 0.1 eV lower for 16 of 81 charges, and ended that much higher for 3. Real films have rarer and deeper sites, and other defects, than a few small cells do, and their density may differ.", "film_alone": {"atoms_in_a_cell": {"Hf": 20, "N": 20, "O": 50, "Si": 20}, "density_g_per_cm3": 6.31, "r²SCAN_permittivity_at_Γ_as_a_median_of_three_cells": {"static": 11.9, "optical": 3.76}, "gap_at_Γ_eV": {"r²SCAN": 3.48, "r²SCAN+rVV10": 3.44, "PBEsol": 3.03, "HSE06": 4.38, "DD-PBE0": 5.3}}, "definitions": "An energy of solution is that of moving one atom from its own crystal (hcp Ru, relaxed in each semilocal method on a dense mesh), or from the vacuum, to the lowest site found in a cell. Any electrons go to or from the middle of that method's gap. A real contact sets another Fermi level, and each eV higher adds the charge × 1 eV, so a negative energy needn't mean that the metal dissolves. A charge is the whole cell's, and needn't be the guest's oxidation state. Its images are corrected by Kumagai and Oba's scheme. Charges from −1 to +4 were tried. A learned potential relaxed over 100 starts in a cell, in its voids and its bonds, and at each charge r²SCAN relaxed the lowest few and some others. In cell 1 r²SCAN also started from low sites found there for Ir, Rh and Co. The guest replaces no atom, so a slow reaction with the film could end lower. A charge has values only if r²SCAN leaves no loose electron, hole or spin in the film in at least half of the cells, though the film's own bonds may take up or give a pair of electrons. A level under 0 or over the gap lies in a band. Two of the film's atoms count as bonded up to 0.33 Å over their covalent radii's sum, unless both are Si, Ge, B or P and they share two or more N, O or C neighbours. A bond is listed as broken or made only if their distance also changes by over 0.5 Å, and a metal's contacts with metals, Si or Ge aren't listed.", "stablest_charge_at_mid-gap": {"r²SCAN": "+1", "r²SCAN+rVV10": "+1", "PBEsol": "0", "HSE06": "+1", "DD-PBE0": "+1"}, "its_mean_energy_of_solution_eV": {"from_its_crystal": {"r²SCAN": 2.54, "r²SCAN+rVV10": 2.46, "PBEsol": 2.99}, "from_the_free_atom": {"r²SCAN": -3.73, "r²SCAN+rVV10": -4.22, "PBEsol": -4.78, "HSE06": -3.26, "DD-PBE0": -3.25}}, "references'_moments_μB": {"the_free_atom": 4.0}, "mean_charge_levels_over_the_valence_edge_eV": {"r²SCAN": {"+4/+3": 0.11, "+3/+2": 0.68, "+2/+1": 1.18, "+1/0": 1.91, "0/−1": 2.41}, "r²SCAN+rVV10": {"+4/+3": 0.15, "+3/+2": 0.67, "+2/+1": 1.21, "+1/0": 1.9, "0/−1": 2.38}, "PBEsol": {"+4/+2": 0.42, "+2/+1": 1.21, "+1/0": 1.51, "0/−1": 2.11}, "HSE06": {"+4/+3": 0.47, "+3/+2": 1.14, "+2/+1": 1.93, "+1/0": 2.52, "0/−1": 3.16}, "DD-PBE0": {"+4/+3": 0.9, "+3/+2": 1.62, "+2/+1": 2.42, "+1/0": 3.02, "0/−1": 3.67}}, "methods_agree_on": {"the_stablest_charge": false, "the_sign_from_its_crystal": true, "the_sign_from_the_free_atom": true}, "by_charge": {"−1": {"mean_from_its_crystal_eV": {"r²SCAN": 3.38, "r²SCAN+rVV10": 3.3, "PBEsol": 3.59}, "mean_from_the_free_atom_eV": {"r²SCAN": -2.89, "r²SCAN+rVV10": -3.37, "PBEsol": -4.18, "HSE06": -1.96, "DD-PBE0": -1.86}, "r²SCAN_lowest_sites": {"cell 1": {"from_its_crystal_eV": 3.52, "charge_correction_in_that_eV": 0.25, "film's_bonds_changed": {"broken": {"Hf–N": 2, "Hf–O": 1, "Si–N": 1, "Si–O": 2}, "made": {"Hf–O": 3, "Hf–N": 1, "Si–N": 1, "Si–O": 1}}, "neighbours_Å": "O 2.12, N 2.12, Si 2.18, O 2.44", "guest's_Bader_charge_e": -0.29, "cell's_moment_μB": 1.0, "guest's_Hirshfeld_moment_μB": 0.87, "highest_filled_level": {"over_the_film's_valence_edge_eV": 2.47, "share_on_the_guest": 0.7}}, "cell 2": {"charge_correction_in_that_eV": 0.15, "film's_bonds_changed": "none", "neighbours_Å": "N 2.06, N 2.19, O 2.32, Hf 2.46, Hf 2.60, Hf 2.77", "guest's_Bader_charge_e": -0.26, "cell's_moment_μB": 1.0, "guest's_Hirshfeld_moment_μB": 0.81, "highest_filled_level": {"over_the_film's_valence_edge_eV": 1.59, "share_on_the_guest": 0.55}, "lowest_empty_level": {"over_the_film's_valence_edge_eV": 3.02, "share_on_the_guest": 0.29}, "atoms_within_3.6_Å_of_the_guest_xyz": "N 1.64 -1.10 -0.58; N -1.33 0.70 -1.59; O -1.75 -1.10 1.05; Hf 0.22 2.24 -1.00; Hf 0.11 -0.75 -2.49; Hf 2.63 0.64 0.64; Si 1.81 -2.15 0.79; O -1.15 -2.16 -1.73; O 0.26 -2.84 1.00; Hf -2.76 -0.98 -1.01; N 2.36 -1.05 1.94; Si -1.12 -2.44 1.83; O 1.92 2.62 0.35; Hf -2.04 0.32 2.72; N -0.89 3.31 0.42; Si 2.95 -0.87 -1.72"}}}, "0": {"mean_from_its_crystal_eV": {"r²SCAN": 2.71, "r²SCAN+rVV10": 2.64, "PBEsol": 2.99}, "mean_from_the_free_atom_eV": {"r²SCAN": -3.56, "r²SCAN+rVV10": -4.03, "PBEsol": -4.78, "HSE06": -2.94, "DD-PBE0": -2.88}, "r²SCAN_lowest_sites": {"cell 1": {"from_its_crystal_eV": 2.64, "film's_bonds_changed": {"broken": {"Hf–N": 2, "Hf–O": 1, "Si–N": 1, "Si–O": 2}, "made": {"Hf–O": 3, "Hf–N": 1, "Si–N": 1, "Si–O": 1}}, "neighbours_Å": "N 2.01, O 2.10, Si 2.21, O 2.51", "guest's_Bader_charge_e": 0.09, "cell's_moment_μB": 2.0, "guest's_Hirshfeld_moment_μB": 1.72, "highest_filled_level": {"over_the_film's_valence_edge_eV": 1.98, "share_on_the_guest": 0.69}, "lowest_empty_level": {"over_the_film's_valence_edge_eV": 3.07, "share_on_the_guest": 0.65}}}}, "+1": {"mean_from_its_crystal_eV": {"r²SCAN": 2.54, "r²SCAN+rVV10": 2.46, "PBEsol": 3.0}, "mean_from_the_free_atom_eV": {"r²SCAN": -3.73, "r²SCAN+rVV10": -4.22, "PBEsol": -4.77, "HSE06": -3.26, "DD-PBE0": -3.25}, "r²SCAN_lowest_sites": {"cell 1": {"from_its_crystal_eV": 2.53, "charge_correction_in_that_eV": 0.04, "film's_bonds_changed": {"broken": {"Hf–N": 2, "Hf–O": 1, "Si–N": 1, "Si–O": 2}, "made": {"Hf–O": 3, "Hf–N": 1, "Si–N": 1, "Si–O": 1}}, "guest's_Bader_charge_e": 0.57, "cell's_moment_μB": 3.0, "guest's_Hirshfeld_moment_μB": 2.38, "highest_filled_level": {"over_the_film's_valence_edge_eV": 0.37, "share_on_the_guest": 0.82}, "lowest_empty_level": {"over_the_film's_valence_edge_eV": 2.02, "share_on_the_guest": 0.68}, "atoms_within_3.6_Å_of_the_guest_xyz": "N -0.98 -1.30 -1.08; O 1.25 1.07 1.11; Si -0.04 -1.25 1.97; O 2.06 -1.43 0.24; Si -0.34 -1.14 -2.62; O -1.19 2.70 0.60; O -0.41 0.44 -2.98; O -1.50 -0.83 2.69; Hf 0.40 2.76 1.76; Hf 3.10 0.02 1.20; N 1.29 -0.78 3.03; N -0.26 -2.88 1.87; N 1.22 -1.81 -2.85"}, "cell 2": {"charge_correction_in_that_eV": 0.07, "film's_bonds_changed": {"broken": {"Hf–N": 2, "Hf–O": 3}, "made": {"Hf–O": 3, "Hf–N": 1}}, "neighbours_Å": "N 2.06, O 2.16, N 2.18, O 2.28, O 2.29, Hf 2.73", "guest's_Bader_charge_e": 0.58, "cell's_moment_μB": 1.0, "guest's_Hirshfeld_moment_μB": 0.77, "highest_filled_level": {"over_the_film's_valence_edge_eV": 0.46, "share_on_the_guest": 0.48}, "lowest_empty_level": {"over_the_film's_valence_edge_eV": 2.14, "share_on_the_guest": 0.59}}}}, "+2": {"mean_from_its_crystal_eV": {"r²SCAN": 3.1, "r²SCAN+rVV10": 2.96, "PBEsol": 3.3}, "mean_from_the_free_atom_eV": {"r²SCAN": -3.17, "r²SCAN+rVV10": -3.71, "PBEsol": -4.47, "HSE06": -3.0, "DD-PBE0": -3.02}, "r²SCAN_lowest_sites": {"cell 1": {"from_its_crystal_eV": 3.08, "charge_correction_in_that_eV": 0.33, "film's_bonds_changed": {"broken": {"Hf–N": 1, "Si–N": 1, "Si–O": 1}, "made": {"Si–N": 1, "Si–O": 1}}, "neighbours_Å": "N 2.04, O 2.10, O 2.14, N 2.20", "guest's_Bader_charge_e": 1.07, "cell's_moment_μB": 2.0, "guest's_Hirshfeld_moment_μB": 1.66, "highest_filled_level": {"over_the_film's_valence_edge_eV": 1.12, "share_on_the_guest": 0.77}, "lowest_empty_level": {"over_the_film's_valence_edge_eV": 2.42, "share_on_the_guest": 0.65}}, "cell 2": {"charge_correction_in_that_eV": 0.54, "film's_bonds_changed": {"broken": {"Hf–N": 1, "Si–O": 1}, "made": {"Hf–O": 1, "Si–O": 1}}, "neighbours_Å": "N 2.12, N 2.17, O 2.18, O 2.21, N 2.21, N 2.25, Si 2.37", "guest's_Bader_charge_e": 0.86, "cell's_moment_μB": 0, "highest_filled_level": {"over_the_film's_valence_edge_eV": 0.21, "share_on_the_guest": 0.75}, "lowest_empty_level": {"over_the_film's_valence_edge_eV": 2.68, "share_on_the_guest": 0.41}}}}, "+4": {"mean_from_its_crystal_eV": {"r²SCAN": 5.79, "r²SCAN+rVV10": 5.58, "PBEsol": 5.5}, "mean_from_the_free_atom_eV": {"r²SCAN": -0.48, "r²SCAN+rVV10": -1.09, "PBEsol": -2.27, "HSE06": -0.24, "DD-PBE0": -0.24}, "r²SCAN_lowest_sites": {"cell 1": {"from_its_crystal_eV": 6.11, "charge_correction_in_that_eV": 1.72, "film's_bonds_changed": {"broken": {"Hf–N": 3, "Hf–O": 6}, "made": {"Hf–O": 6, "Hf–N": 2}}, "neighbours_Å": "N 1.83, N 2.00, O 2.15, O 2.16, O 2.19, N 2.20", "guest's_Bader_charge_e": 1.57, "cell's_moment_μB": 2.0, "guest's_Hirshfeld_moment_μB": 1.22, "highest_filled_level": {"over_the_film's_valence_edge_eV": -0.47, "share_on_the_guest": 0.51}, "lowest_empty_level": {"over_the_film's_valence_edge_eV": 0.52, "share_on_the_guest": 0.55}}, "cell 2": {"charge_correction_in_that_eV": 1.67, "film's_bonds_changed": {"broken": {"Hf–O": 4, "Hf–N": 1}, "made": {"Hf–O": 4}}, "neighbours_Å": "N 1.85, O 2.05, O 2.06, O 2.12, O 2.12, N 2.32", "guest's_Bader_charge_e": 1.48, "cell's_moment_μB": 0, "highest_filled_level": {"over_the_film's_valence_edge_eV": -0.71, "share_on_the_guest": 0.57}, "lowest_empty_level": {"over_the_film's_valence_edge_eV": 0.41, "share_on_the_guest": 0.48}}}}}, "doubts": ["Some of these results are doubtful; see the notes after them."], "notes_on_the_results": {"doubts": ["At charge 0, the cells' sites rank quite differently in PBEsol than in r²SCAN, so the mean there is probably too high, and its levels unsure.", "At charge +1, the cells' sites rank quite differently in PBEsol than in r²SCAN, so the mean there is probably too high, and its levels unsure.", "At charge +2, the cells' sites rank quite differently in PBEsol than in r²SCAN, so the mean there is probably too high, and its levels unsure."]}, "run_times": ["the guest's starting places, by geometry alone, 2 runs: 13 to 15 s each on 4 vCPUs (Intel Xeon).", "relaxations with a learned potential, and not DFT, 24 runs (111 atoms): 4 to 32 s each on one shared H100.", "relaxations at each charge, in r²SCAN at the searches' cutoff, in our DFT code, 2 runs (111 atoms): 420 to 431 s each on one H200.", "relaxations at each charge, in r²SCAN at the searches' cutoff, in our DFT code, 6 runs (111 atoms): 844 to 2,304 s each on 4 vCPUs (AMD EPYC).", "relaxations of the film with the guest taken out, in r²SCAN at the searches' cutoff, in our DFT code, 5 runs (110 atoms): 202 to 2,734 s each on 4 vCPUs (AMD EPYC, Intel Xeon).", "single points in r²SCAN, with the search for lower states, in our DFT code, 5 runs (110 atoms): 77 to 398 s each on 8 vCPUs (AMD EPYC).", "single points in r²SCAN, then r²SCAN+rVV10, then PBEsol, with the search for lower states, in our DFT code, 14 runs (110 to 111 atoms): 100 to 1,223 s each on 8 vCPUs (AMD EPYC, Intel Xeon).", "single points in HSE06, then DD-PBE0, with the search for lower states, in our DFT code, 2 runs (110 atoms): 17 to 23 s each on one H200.", "single points in HSE06, then DD-PBE0, with the search for lower states, in our DFT code, 3 runs (111 atoms): 30 to 50 s each on one H100.", "single points in HSE06, then DD-PBE0, with the search for lower states, in our DFT code, 9 runs (111 atoms): 716 to 2,679 s each on 16 vCPUs (AMD EPYC, Intel Xeon, Intel Xeon 6975P-C).", "the free atom in r²SCAN, in our DFT code (1 atoms): 29 s on 8 vCPUs (AMD EPYC).", "the free atom in r²SCAN+rVV10, in our DFT code (1 atoms): 34 s on 8 vCPUs (AMD EPYC).", "the free atom in PBEsol, in our DFT code (1 atoms): 9 s on 8 vCPUs (AMD EPYC).", "the free atom in HSE06, in our DFT code (1 atoms): 70 s on 8 vCPUs (AMD EPYC).", "the free atom in DD-PBE0, in our DFT code (1 atoms): 81 s on 8 vCPUs (AMD EPYC).", "the guest's own crystal, relaxed in r²SCAN, in our DFT code (2 atoms): 16 s on 8 vCPUs (AMD EPYC).", "the guest's own crystal, relaxed in r²SCAN+rVV10, in our DFT code (2 atoms): 17 s on 8 vCPUs (AMD EPYC).", "the guest's own crystal, relaxed in PBEsol, in our DFT code (2 atoms): 9 s on 8 vCPUs (AMD EPYC)."]}